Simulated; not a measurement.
{"formula": "Gd2MgRhO6", "space_group": "P2_1/c", "property": "relaxed structure and formation energy", "method": {"name": "r²SCAN", "program": "dft", "known_error": "On oxides and halides in our tests, it missed measured formation enthalpies by 0.07 eV per atom and volumes by 1% on average. Its competing phases and elements may have used any of our builds. Put on one zero, their energies agreed within 0.13 meV per atom in nine of ten, but about one magnetic run in fifty ended in another state."}, "notes": ["A learned potential took the relaxation's first steps, and DFT finished it. No distortion of lower symmetry was looked for, except any that an order of spins or orbitals brings, so the crystal may be unstable against one.", "The hull is built from a list of measured and predicted phases of these elements, in the same method. Most of those were relaxed by a learned potential and then loosely by DFT, which in a few left the potential's cell as it was.", "In our tests the cohesive energies of 22 transition metals missed by 0.4 eV per atom on average, and a compound carries its elements' errors in proportion.", "A label such as O1 counts that element's sites, in the structure's order.", "Our list of phases has no other structure of this formula, so none was compared.", "Without a U, r²SCAN can turn an insulating oxide or halide with moments into a metal.", "The calculation leaves out spin–orbit coupling, which is strong on Rh, and can change or remove the moments, and with them the order and any gap.", "r²SCAN can give a metal moments that are too large, or that the real one lacks, and can choose the wrong order."], "caution": "Some of these results are doubtful; see the notes after them.", "structure": {"cell": {"a": 5.353, "b": 5.666, "c": 9.352, "beta": 125.17}, "sites": [["Gd", "4e", 0.2684, 0.0687, 0.7478], ["Mg", "2a", 0, 0, 0], ["Rh", "2d", 0.5, 0, 0.5], ["O", "4e", 0.1462, 0.0344, 0.2535], ["O", "4e", 0.2495, 0.6973, 0.0562], ["O", "4e", 0.3699, 0.2038, 0.0557]], "relaxed_in": "r²SCAN", "before_relaxation": {"source": "a guess, made by putting other elements into another crystal's structure, and relaxing or resizing it with learned potentials", "space_group": "P2_1/c", "cell": {"a": 5.343, "b": 5.661, "c": 9.332, "beta": 124.85}, "sites": [["Gd", "4e", 0.2713, 0.0696, 0.7482], ["Mg", "2a", 0, 0, 0], ["Rh", "2d", 0.5, 0, 0.5], ["O", "4e", 0.1472, 0.0338, 0.2553], ["O", "4e", 0.25, 0.7004, 0.0583], ["O", "4e", 0.3689, 0.2056, 0.0557]]}}, "values": {"formation_energy_eV_per_atom": -2.764, "energy_above_hull_meV_per_atom": 2, "cohesive_energy_eV_per_atom": 5.99, "band_gap_eV": 0.0, "states_at_fermi_level_per_eV_per_atom": 0.12, "unenhanced_sommerfeld_coefficient_mJ_per_K2_per_mol_of_atoms": 0.29, "density_g_per_cm3": 7.7, "volume_Å3_per_atom": 11.59, "magnetic_order": "ferrimagnetic", "kind_of_order_is_decided_in_this_method": false, "net_moment_μB_per_formula_unit": 13.0, "dimensions_of_bonding": 3, "is_polar": false, "nearest_neighbours_Å": {"Rh–O": 1.98, "Mg–O": 2.03, "Gd–O": 2.29}, "neighbours": {"Gd": "8 O at 2.29 to 2.71 Å [1 more O at 3.19 Å]", "Mg": "6 O (2 at 2.03, 2 at 2.05 and 2 at 2.08 Å) [MgO₆ octahedron]", "Rh": "6 O (2 at 1.98, 2 at 2.00 and 2 at 2.03 Å) [RhO₆ octahedron]", "O1": "1 Rh at 1.98 Å, 1 Mg at 2.03 Å and 2 Gd at 2.29 and 2.35 Å", "O2": "1 Rh at 2.03 Å, 1 Mg at 2.05 Å and 3 Gd (1 at 2.30, 1 at 2.52 and 1 at 2.69 Å)", "O3": "1 Rh at 2.00 Å, 1 Mg at 2.08 Å and 3 Gd (1 at 2.33, 1 at 2.51 and 1 at 2.71 Å)"}, "shortest_distances_of_other_pairs_Å": {"Gd–Mg": 3.09, "Gd–Rh": 3.11, "Gd–Gd": 3.75, "Mg–Rh": 3.82}, "lowest_mixture_of_other_formulas": [{"formula": "Gd2Rh2O7", "space_group": "Fd-3m", "share_of_atoms": 0.55, "formation_energy_eV_per_atom": -2.256, "structure_is_by_analogy": true}, {"formula": "Gd2O3", "space_group": "Ia-3", "share_of_atoms": 0.25, "formation_energy_eV_per_atom": -3.722, "structure_is_from": "the Materials Project"}, {"formula": "MgO", "space_group": "Fm-3m", "share_of_atoms": 0.2, "formation_energy_eV_per_atom": -2.973, "structure_is_from": "the Materials Project"}], "energy_above_that_mixture_meV_per_atom": 2}, "notes_on_the_results": {"notes": ["The states at the Fermi level are averaged over about 0.1 eV. Its bands overlap so little that this average may be what gives it most of them, so they and the Sommerfeld coefficient are only rough.", "Through its 8 O, Gd shares faces with 1 Mg and 1 Rh, edges with 4 Gd, 2 Mg and 2 Rh, and corners with 6 Gd, 1 Mg and 1 Rh. Through its 6 O, Mg shares faces with 2 Gd, edges with 4 Gd, and corners with 2 Gd and 6 Rh. Through its 6 O, Rh shares faces with 2 Gd, edges with 4 Gd, and corners with 2 Gd and 6 Mg.", "The formation energy is relative to ferromagnetic hcp Gd, hcp Mg, fcc Rh and O₂ molecules.", "The relaxed crystal is itself among the listed phases, one built by analogy with a form of La₂MgRhO₆.", "The magnetic order is undecided, since the lowest states are too close to rank with confidence.", "The gap depends on the order: in r²SCAN and on the same k-points, another state, with opposed spins and no net moment, has a gap of 0.24 eV.", "It has no gap, as the valence and conduction bands overlap, by at least 0.04 eV."]}, "run_times": {"relaxation_and_ground_state": ["The learned potential PET-OMat, first guess at the structure, which DFT may not use (20 atoms): 9 s on 4 vCPUs (AMD EPYC).", "r²SCAN single point (20 atoms, 36 k-points, spin-polarised): 37 s on 4 vCPUs (Intel Xeon).", "r²SCAN single point, 23 runs (spin-polarised): from 12 s (20 atoms, 120 k-points, light settings) to 2.5 min (40 atoms, 210 k-points) on 16 vCPUs (Intel Xeon), summing to 17 min.", "r²SCAN relaxation, 3 runs (spin-polarised): from 91 s (20 atoms, 168 k-points, 9 steps) to 2.0 min (20 atoms, 420 k-points, 5 steps) on 16 vCPUs (Intel Xeon), summing to 5.5 min.", "r²SCAN single point with band energies, 5 runs (20 atoms, 420 k-points, spin-polarised): from 65 s (bands at 35 k-points) to 89 s (bands at 34 k-points) on 16 vCPUs (Intel Xeon), summing to 6.5 min.", "Together these used 7.8 vCPU-hours."]}}